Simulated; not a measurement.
{"formula": "Cr2Se3S", "space_group": "P3m1", "property": "Bader charges", "method": {"name": "r²SCAN+rVV10, with Bader's analysis of the density", "program": "our DFT code", "known_error": "In our tests on over 100 crystals, our DFT code's and VASP's mean charges of an element differed by 0.01 e in the median, and by about 0.3 e at most, in perchlorates, where our DFT code's match a calculation with all the electrons."}, "notes": ["Sites are numbered by element in the order of the structure's list, and are given only where an element's atoms differ by 0.05 e or more.", "A Bader charge is not an oxidation state: in a salt it's usually smaller, and in an alloy it also counts how the atoms share the space.", "Our own script averages the atoms' charges, and gives any maximum of the density on a bond between two like atoms of a non-metal or metalloid to those atoms.", "The remaining notes are on the crystal's structure and ground state.", "r²SCAN+rVV10 can choose the wrong magnetic order, or give one to a crystal that really has none."], "caution": "The crystal's structure or ground state is in some doubt; see the notes after the results.", "structure": {"cell": {"a": 3.259, "c": 12.705}, "sites": [["Cr", "1a", 0, 0, 0], ["Cr", "1a", 0, 0, 0.4841], ["Se", "1b", "1/3", "2/3", 0.1244], ["Se", "1b", "1/3", "2/3", 0.8756], ["Se", "1c", "2/3", "1/3", 0.6109], ["S", "1c", "2/3", "1/3", 0.3748]], "relaxed_in": "r²SCAN+rVV10", "starting_structure": "a calculated one from the Open Quantum Materials Database"}, "values": {"mean_charges_e": {"Cr": 1.17, "Se": -0.54, "S": -0.72}, "charges_of_unlike_sites_e": {"Cr1": 1.12, "Cr2": 1.23}, "mean_basin_volumes_Å3": {"Cr": 9.8, "Se": 24.8, "S": 22.7}}, "ground_state": {"method": "r²SCAN+rVV10", "program": "our DFT code", "energy_above_hull_meV_per_atom": 182, "magnetic_order": "antiferromagnetic"}, "notes_on_the_results": {"notes": ["The remaining notes are on the crystal's structure and ground state.", "A non-collinear magnetic order, of which none was calculated, is likely to be lower.", "In its magnetic order, a distortion strains the crystal by up to 0.8% and shifts atoms by up to 0.02 Å, which is averaged out in the structure that is given.", "Calculated moments can open a gap as narrow as this crystal's in one that is really a metal, as r²SCAN's do in TaSe₂, though a real gap may also be wider."]}, "run_times": {"this_property": ["Our DFT code, r²SCAN+rVV10 single point with Bader charges (24 atoms, 256 k-points, spin-polarised): 3.0 min on 16 vCPUs (AMD EPYC)."]}}